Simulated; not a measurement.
{"formula": "Bi4InSe7", "space_group": "P-3m1", "property": "optical response and colour of a metal", "method": {"name": "r²SCAN+rVV10", "program": "dft", "known_error": "In our tests on 21 metals, its reflectance near 633 nm missed the measured one by 4 percentage points in the median, but by 19 to 28 in copper, TiN and AuAl₂, and in an earlier test by 38 in VN."}, "notes": ["The spectrum is that of independent particles, without local fields or spin–orbit coupling. The free electrons' damping isn't calculated, but taken as 0.1 eV. The transitions between bands are smeared by 0.1 eV, and their lifetimes, which would smooth peaks and dips, are left out.", "A reflectance is a flat surface's at normal incidence, and the colour is that of its mirror reflection in daylight. They and ε are means over polarisations. The film is free-standing and has that mean ε, and the sunlight is AM1.5G. The sphere is far smaller than the wavelength, and a value for a range is a mean over photon energy.", "Local fields would change ε most for light polarised perpendicular to its layers.", "The lowest plasmon is taken as the first energy at which ε₁ rises through zero with an ε₂ under 2, or under 5 if that zero is sharp. The strongest peak of energy loss can lie far higher. Over 8 eV ε₁ often grazes zero, so the plasmon can be many eV wide, and another zero could have counted. Its energy hasn't been tested against measurement."], "values": {"unscreened_plasma_energy_of_free_electrons_eV": 1.57, "least_unscreened_plasma_energy_over_polarisations_eV": 0.64, "polarisation_of_plasmon_and_onset": "across c", "lowest_plasmon_eV": 16.33, "interband_onset_eV": 0.36, "reflectance_percent": {"450 nm": 55, "550 nm": 47, "633 nm": 44, "650 nm": 44}, "permittivity_at_633_nm": {"ε1": 17, "ε2": 13}, "interband_ε2": {"0.5 eV": 4.5, "0.75 eV": 13, "1 eV": 6.8, "1.25 eV": 7.7, "1.5 eV": 13, "2 eV": 13, "3 eV": 29, "5 eV": 4.6}, "colour_CIELAB": {"L*": 74, "a*": 0, "b*": -8, "C*": 8}, "sunlight_absorbed_by_an_opaque_piece_percent": 53, "daylight_through_a_10_nm_film_percent": 22, "width_of_hyperbolic_range_eV": 0.0, "absorption_of_a_small_sphere_in_water_um2_per_um3": {"400 to 700 nm": 6.3, "700 to 1350 nm": 2.4}, "mean_interband_ε2_from_800_to_2500_nm": 9.1}, "structure": {"cell": {"a": 4.148, "c": 22.835}, "sites": [["Bi", "2d", "1/3", "2/3", 0.1587], ["Bi", "2d", "1/3", "2/3", 0.4155], ["In", "1a", 0, 0, 0], ["Se", "1b", 0, 0, 0.5], ["Se", "2c", 0, 0, 0.2257], ["Se", "2d", "1/3", "2/3", 0.6525], ["Se", "2d", "1/3", "2/3", 0.929]], "relaxed_in": "r²SCAN+rVV10", "starting_structure": "a calculated one from the Alexandria database"}, "ground_state": {"method": "r²SCAN+rVV10", "program": "dft", "energy_above_hull_meV_per_atom": 39, "magnetic_order": "none"}, "notes_on_the_results": {"notes": ["The free electrons' plasma energy is 1.57 eV (1.9 across c and 0.6 along c). The plasmon is given for light polarised across c, where the crystal conducts best. That polarisation's ε₁ first rises through zero at 0.35 eV, but with an ε₂ of 8.1 that is too damped to count as a plasmon. The lowest zero that is sharp, or has little loss, is the plasmon at 16.33 eV.", "Up to 8 eV, the mean ε₂ of the transitions between bands has local peaks of 14 at 0.8 eV and 29 at 3.0 eV. For light polarised across c, the ε₂ of the transitions between bands first reaches 1 at 0.36 eV. A clear window, in which it stays under 1 just above the plasmon, is looked for only where the plasmon lies under 5 eV.", "At 633 nm, depending on the polarisation, it reflects 45% across c and 42% along c, a contrast of 3 points.", "The absorption of a small sphere of it in water has no strong, clear peak between 0.5 and 5 eV, but rises to 101 μm² per μm³ by 5 eV. The sphere's plasmon needs ε₁ near −3.5 and a small ε₂.", "From 6.98 eV to 7.39 eV, ε₁ is negative for one polarisation and positive for another, and that is the widest of several such stretches. But to count as hyperbolic it has to be larger in size than ε₂ in both, and no such range is 0.05 eV wide. Within that stretch it comes nearest at 7.16 eV, where ε is −0.43 + 3.0i across c and 0.31 + 2.1i along c."]}, "run_times": {"this_property": ["r²SCAN+rVV10 single point with independent-particle optics (12 atoms, 225 k-points, 93 empty bands): 2.5 min on 16 vCPUs (AMD EPYC)."]}}